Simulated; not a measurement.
{"formula": "NH4BePO4", "space_group": "Pna2_1", "property": "electronic permittivity and Born charges", "method": {"name": "HSE06 perturbation theory, with the ions held, on the structure from r²SCAN", "program": "dft", "known_error": "In our tests of HSE06 on 19 crystals without moments, the electronic permittivity was typically 2% from the measured one, and at worst 35% too low, but no tested crystal was molecular or hydrogen-bonded."}, "notes": ["The indices and the reflectance, at normal incidence, hold well below the gap and above the vibrations, and the polarisability is by Clausius and Mossotti's relation. A single permittivity is a mean over directions, and the single index and the reflectance follow from the mean electronic permittivity. The principal indices are listed lowest first, and the birefringence is their spread.", "Tensors have x along a and y in the plane of a and b, and a Born tensor is that of the atom at its site's listed position, with a row for each direction of the field. An element's sites are numbered in the structure's order.", "The structure's stability wasn't tested in HSE06.", "The remaining notes are on the crystal's structure and ground state.", "The gap in r²SCAN is typically 20 to 30% too narrow, by our tests."], "values": {"electronic_permittivity": 2.43, "refractive_index": 1.56, "principal_refractive_indices": [1.549, 1.554, 1.569], "birefringence": 0.02, "reflectance_below_the_gap": 0.047, "electronic_polarisability_Å3_per_formula_unit": 7.11, "electronic_permittivity_tensor": [[2.46, 0, 0], [0, 2.4, 0], [0, 0, 2.42]], "born_charges_e": [{"site": "N", "mean": -0.7, "tensor": [[-0.86, 0.03, 0.02], [-0.02, -0.61, 0.09], [-0.04, 0.07, -0.63]]}, {"site": "H1", "mean": 0.46, "tensor": [[0.33, -0.01, -0.06], [0.01, 0.49, 0.2], [-0.03, 0.2, 0.55]]}, {"site": "H2", "mean": 0.46, "tensor": [[0.39, -0.05, -0.01], [-0.05, 0.38, -0.19], [-0.04, -0.21, 0.61]]}, {"site": "H3", "mean": 0.55, "tensor": [[0.86, 0.36, 0.21], [0.4, 0.48, 0.12], [0.14, 0.06, 0.31]]}, {"site": "H4", "mean": 0.57, "tensor": [[0.86, -0.37, 0.25], [-0.32, 0.43, -0.11], [0.29, -0.16, 0.41]]}, {"site": "Be", "mean": 2.08, "tensor": [[2.04, -0.17, 0.04], [-0.03, 2.13, -0.13], [0.02, 0.16, 2.08]]}, {"site": "P", "mean": 3.49, "tensor": [[3.48, 0.17, 0.05], [0.06, 3.51, 0], [0.02, -0.05, 3.46]]}, {"site": "O1", "mean": -1.76, "tensor": [[-2.78, 0.11, 0], [0.11, -1.19, 0.03], [0.01, -0.02, -1.33]]}, {"site": "O2", "mean": -1.73, "tensor": [[-1.43, 0.25, 0.08], [0.26, -1.75, 0.61], [0.01, 0.58, -2.0]]}, {"site": "O3", "mean": -1.73, "tensor": [[-1.44, -0.16, 0.27], [-0.15, -1.46, -0.43], [0.24, -0.5, -2.28]]}, {"site": "O4", "mean": -1.68, "tensor": [[-1.45, 0.79, 0.09], [0.67, -2.41, -0.08], [0.11, -0.13, -1.19]]}]}, "structure": {"cell": {"a": 8.721, "b": 8.588, "c": 4.936}, "sites": [["N", "4a", 0.0039, 0.1946, 0], ["H", "4a", 0.0068, 0.2938, 0.1146], ["H", "4a", 0.01, 0.2251, 0.8001], ["H", "4a", 0.0976, 0.8627, 0.5436], ["H", "4a", 0.0993, 0.1295, 0.0539], ["Be", "4a", 0.1748, 0.4072, 0.4858], ["P", "4a", 0.1841, 0.5855, 0.9862], ["O", "4a", 0.0104, 0.6076, 0.9929], ["O", "4a", 0.2328, 0.455, 0.1833], ["O", "4a", 0.2357, 0.5383, 0.6986], ["O", "4a", 0.2385, 0.2373, 0.5673]], "relaxed_in": "r²SCAN", "starting_structure": "a calculated one from the Materials Project"}, "ground_state": {"method": "r²SCAN", "program": "dft", "energy_above_hull_meV_per_atom": 0, "magnetic_order": "none"}, "run_times": {"this_property": ["HSE06 single point (44 atoms, 12 k-points): 22 s on 16 vCPUs (AMD EPYC).", "HSE06 DFPT permittivity and Born charges with their ground state (44 atoms, 12 k-points, further k-points of its own for the field's response): 3.2 min on 16 vCPUs (Intel Xeon).", "Together these used 58 vCPU-minutes."]}}